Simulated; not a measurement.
{"material": "amorphous In₅₄Ga₄₆ oxide", "family": "amorphous oxide semiconductors", "design": {"base": "In", "second": "Ga", "second_percent": 46, "third": null, "third_percent": 0, "fourth": null, "fourth_percent": 0}, "nominal_atomic_percent": {"Ga": 18.4, "In": 21.6, "O": 60.0}, "method": "One cell of this glass, which learned potentials quenched from the melt and DFT then relaxed. One cell's values scatter about the glass's. Springs kept the hot anions from pairing. So fast a quench leaves more disorder than a real glass has, and the composition may really crystallise or unmix. VASP then calculated the cells in r²SCAN+rVV10 at one k-point, without spin. A cell counts as relaxed if no force is over 0.15 eV/Å. A learned potential proposes how the ions follow a strain or a field, and directions in which it slides are pinned. That can leave one cell's modulus a fifth too high. The moduli are Voigt's averages, an upper bound. Neighbours are counted within 1.32 times the cation's usual distance to its three nearest anions, and their means are over the cations. The mean bond length averages each kind of bond's median. The formation energy is from the elements' crystals and molecules, whose runs had their own cutoff and k-meshes, with no correction. The electrons' responses are plain r²SCAN's. ε∞ is from our DFT code, by perturbation theory on a 3×3×3 mesh, with the cells as VASP had relaxed them. The ions' part of κ is VASP's, with Born charges from a finite field at one k-point. The spectrum is VASP's, of independent electrons on a 3×3×3 mesh, with the empty bands raised by HSE06's shift. Tauc's line is fitted where α is 30,000 to 200,000 per cm, and no gap is given where it ends well below the cells' lowest transitions. The index is at 633 nm, from our DFT code's ε∞, with that spectrum's dispersion.", "check_against_measurements": {"summary": "Against measurements on dense films and bulk glasses of oxides and oxynitrides, this method's mean error, and its root-mean-square error in a change, were: density 1% low and 5% (45 cases); Young's modulus 18% low and 21% (29 cases); index 1% high and 3% (34 cases); dielectric constant κ 3% low and 37% (76 cases); Tauc gap 13% low and 23% (31 cases, and 1 with no value). Over amorphous materials of all sorts, they were 1% high and 2% for 50 bond lengths, and 1% high and 13% for 53 coordination numbers. No formation energy or thermal conductivity was compared. Those cases had ε∞ from VASP's finite field at one k-point, so the index and κ with our DFT code's ε∞ haven't been compared with measurements.", "properties": {"density": {"bar": "met", "least_change_taken_as_resolved": "12%"}, "Young's modulus": {"bar": "missed, with an error in a change of 21% (23% among films), against a bar of 11% and 64% for predicting no change", "least_change_taken_as_resolved": "26%"}, "refractive index": {"bar": "missed, with an error in a change of 4.1% among films, against a bar of 3.5% and 19% for predicting no change", "least_change_taken_as_resolved": "7%"}, "dielectric constant κ": {"bar": "missed, with an error in a change of 37% (45% among films), against a bar of 15% and 90% for predicting no change", "least_change_taken_as_resolved": "57%"}, "mean bond length": {"bar": "missed, with an error in a change of 2.7% among films, against a bar of 2% and 22% for predicting no change", "least_change_taken_as_resolved": "4%"}, "mean coordination number": {"bar": "missed, with an error in a change of 13% (15% among films), against a bar of 10% and 69% for predicting no change", "least_change_taken_as_resolved": "17%"}}}, "atoms_in_the_cell": {"Ga": 18, "In": 22, "O": 60}, "density_g_per_cm3": 6.545, "youngs_modulus_gpa": 132.901, "mean_coordination": 5.45, "mean_bond_length_angstrom": 2.069, "formation_energy_ev_per_atom": -1.895, "static_dielectric_constant": 16.165, "refractive_index": 2.124, "bulk_modulus_gpa": 122.161, "shear_modulus_gpa": 50.392, "electronic_dielectric_constant": 4.298, "hse06_gap_between_levels_at_gamma_ev": 2.469, "failures": [], "structure_from_the_learned_potential": {"cubic_cell_side_angstrom": 10.66, "positions_angstrom": {"Ga": [[1.342, 9.459, 10.009], [8.335, 8.653, 4.245], [8.942, 5.292, 4.475], [5.358, 8.837, 3.312], [1.679, 6.81, 0.638], [6.375, 6.322, 8.59], [8.713, 2.646, 3.467], [3.112, 9.851, 1.912], [3.254, 1.54, 10.284], [5.694, 0.873, 8.66], [3.984, 6.22, 2.731], [3.166, 1.609, 3.907], [9.25, 8.934, 1.06], [2.614, 0.696, 7.182], [3.396, 6.917, 8.478], [0.752, 7.639, 3.302], [8.255, 8.176, 7.496], [0.218, 2.585, 6.186]], "In": [[6.137, 8.589, 0.07], [7.419, 3.454, 10.581], [0.225, 10.6, 3.883], [5.111, 3.321, 2.352], [0.571, 3.574, 9.215], [6.02, 5.941, 5.482], [5.393, 9.118, 6.902], [8.979, 0.692, 9.664], [0.497, 1.636, 1.279], [9.611, 6.564, 9.47], [5.698, 2.31, 5.368], [4.285, 4.752, 10.395], [10.06, 4.738, 1.265], [8.143, 4.115, 7.317], [1.449, 4.603, 3.706], [7.047, 6.09, 2.127], [6.82, 0.497, 2.107], [8.163, 0.558, 6.313], [0.59, 6.068, 6.607], [3.203, 3.714, 6.934], [3.043, 8.208, 5.241], [0.217, 9.534, 6.806]], "O": [[6.983, 9.661, 3.527], [10.528, 6.226, 4.659], [7.319, 9.012, 6.177], [7.756, 7.788, 1.233], [7.689, 7.647, 9.193], [9.404, 9.872, 5.224], [5.151, 9.963, 1.453], [1.757, 2.518, 10.524], [1.51, 2.505, 7.652], [5.68, 9.71, 8.951], [3.902, 1.441, 8.53], [8.497, 5.304, 0.105], [3.094, 5.627, 1.217], [1.408, 10.29, 8.302], [7.824, 6.867, 4.119], [0.654, 5.442, 10.265], [9.845, 8.798, 2.868], [10.043, 4.913, 7.954], [6.676, 4.458, 8.784], [7.966, 10.231, 0.531], [3.17, 4.987, 8.654], [2.347, 7.792, 9.79], [1.516, 4.289, 5.826], [1.085, 8.795, 4.793], [2.752, 10.506, 0.196], [3.444, 1.799, 5.767], [10.508, 8.1, 10.58], [5.12, 7.815, 4.938], [7.241, 2.476, 1.929], [10.63, 10.572, 0.183], [0.561, 6.224, 2.144], [0.512, 3.431, 2.286], [9.606, 2.666, 10.384], [3.491, 9.785, 6.597], [8.545, 4.55, 2.81], [9.626, 1.159, 2.734], [4.509, 2.665, 0.36], [7.547, 6.355, 7.029], [7.574, 1.692, 4.617], [10.074, 7.665, 7.486], [5.228, 7.43, 2.109], [1.916, 8.391, 1.849], [7.571, 4.388, 5.349], [5.081, 4.095, 6.225], [2.28, 7.155, 6.957], [5.027, 1.53, 3.473], [9.245, 2.266, 7.215], [5.39, 5.181, 3.489], [9.02, 10.112, 7.966], [4.99, 7.031, 7.413], [5.075, 6.771, 9.903], [1.953, 0.688, 2.782], [3.723, 9.624, 3.662], [3.152, 3.385, 3.357], [6.13, 0.846, 6.841], [10.004, 3.405, 4.722], [5.993, 4.68, 0.96], [2.59, 6.507, 3.918], [0.865, 0.82, 5.767], [7.098, 1.697, 9.461]]}}, "structure_relaxed_by_dft": {"cubic_cell_side_angstrom": 10.635, "positions_angstrom": {"Ga": [[1.331, 9.429, 9.975], [8.316, 8.62, 4.247], [8.918, 5.265, 4.482], [5.338, 8.848, 3.3], [1.677, 6.79, 0.641], [6.358, 6.31, 8.572], [8.701, 2.648, 3.441], [3.111, 9.828, 1.901], [3.255, 1.537, 10.262], [5.679, 0.889, 8.635], [3.97, 6.21, 2.723], [3.191, 1.528, 3.902], [9.239, 8.931, 1.051], [2.602, 0.704, 7.163], [3.399, 6.903, 8.46], [0.742, 7.603, 3.313], [8.247, 8.173, 7.493], [0.215, 2.587, 6.172]], "In": [[6.134, 8.584, 0.07], [7.391, 3.448, 10.567], [0.223, 10.566, 3.863], [5.084, 3.316, 2.341], [0.595, 3.575, 9.195], [6.004, 5.945, 5.477], [5.387, 9.123, 6.879], [8.959, 0.695, 9.628], [0.49, 1.629, 1.272], [9.588, 6.542, 9.433], [5.719, 2.346, 5.346], [4.284, 4.732, 10.349], [10.028, 4.723, 1.254], [8.108, 4.088, 7.315], [1.48, 4.562, 3.673], [7.021, 6.087, 2.142], [6.825, 0.513, 2.124], [8.155, 0.553, 6.291], [0.598, 6.043, 6.586], [3.194, 3.692, 6.917], [3.04, 8.19, 5.238], [0.235, 9.49, 6.781]], "O": [[6.979, 9.648, 3.522], [10.475, 6.262, 4.664], [7.302, 8.972, 6.148], [7.744, 7.772, 1.242], [7.654, 7.642, 9.186], [9.395, 9.843, 5.219], [5.133, 9.959, 1.459], [1.77, 2.535, 10.523], [1.512, 2.491, 7.642], [5.654, 9.698, 8.934], [3.891, 1.475, 8.497], [8.469, 5.292, 0.074], [3.086, 5.583, 1.214], [1.382, 10.284, 8.281], [7.777, 6.837, 4.13], [0.655, 5.43, 10.239], [9.827, 8.77, 2.864], [10.023, 4.878, 7.92], [6.617, 4.435, 8.77], [7.925, 10.213, 0.513], [3.128, 4.97, 8.631], [2.352, 7.782, 9.772], [1.514, 4.266, 5.793], [1.093, 8.78, 4.795], [2.743, 10.475, 0.177], [3.464, 1.787, 5.753], [10.492, 8.061, 10.559], [5.103, 7.813, 4.911], [7.237, 2.49, 1.916], [10.59, 10.532, 0.191], [0.569, 6.176, 2.151], [0.456, 3.396, 2.313], [9.597, 2.661, 10.365], [3.471, 9.753, 6.609], [8.518, 4.555, 2.795], [9.579, 1.129, 2.717], [4.541, 2.642, 0.35], [7.562, 6.32, 7.028], [7.574, 1.68, 4.598], [10.065, 7.635, 7.485], [5.2, 7.433, 2.089], [1.935, 8.35, 1.873], [7.517, 4.351, 5.344], [5.055, 4.111, 6.212], [2.269, 7.151, 6.949], [5.061, 1.522, 3.46], [9.222, 2.246, 7.212], [5.37, 5.166, 3.493], [8.998, 10.07, 7.95], [4.991, 7.017, 7.365], [5.025, 6.765, 9.865], [1.934, 0.677, 2.746], [3.707, 9.676, 3.688], [3.141, 3.317, 3.321], [6.121, 0.851, 6.81], [9.953, 3.431, 4.728], [5.971, 4.691, 0.962], [2.582, 6.478, 3.932], [0.869, 0.837, 5.727], [7.097, 1.716, 9.417]]}}, "run_times": ["r²SCAN response to a field in our DFT code, 4 runs (100 atoms): 26 to 30 s each on one H100."]}